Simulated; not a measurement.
{"material": "amorphous SiO₂/largely crystalline HfO₂ with an oxide layer of 75% Sn and 25% C", "family": "dipole layers between amorphous silica and largely crystalline hafnia", "design": {"dopant": "C", "codopant": "Sn", "share": 75}, "added_cations_1e14_per_cm2": {"C": 1.81, "Sn": 5.44}, "method": "Learned potentials made this structure. NEP89 quenched the two films, and PET-MAD relaxed them, and then, with every mass set to 25 u, melted the middle of the stack at 5000 K, held it at 3200 K for 4.5 ps, cooled it to 1400 K in 9 ps and then to 100 K, and relaxed it. r²SCAN at 500 eV (PAW, Γ point, dipole correction) then relaxed it for up to 12 steps, towards 0.12 eV/Å. Atoms tagged 0 stayed where the potentials put them, and those tagged 2 moved as one body. The undoped stacks' and crystalline oxides' values were calculated beforehand in the DFT code, with the same PAW files. A threshold shift is the vacuum step of a blank, which is the same stack with a layer of HfO₂, less this stack's. In trials with C alone, no chain of bonds joined the silica to the hafnia in 12 of 16 cells. The shift of such a cell is that of two separate faces with the oxide between them, and not of a bonded gate stack. About half of the carbon was free CO₂.", "check_against_measurements": "This method missed its check: for six elements, differences between mean shifts were 0.32 V off, where 0.25 was allowed and predicting no change gives 0.44. That supports a large change's direction, and not its size. The other quantities are unchecked. No measured shift was compared for C. No measured shift was compared for Sn.", "limits": "There is no silicon channel, gate metal or fixed charge, and the layer was put at the interface by hand. The potentials have no explicit long-range electrostatics. PET-MAD's energies favour large dipoles more than r²SCAN's do, so it probably exaggerates differences between layers. The slab's free faces can set its gap. The melt's height is fixed by an assumed volume for each oxide, which the added thickness mostly repeats.", "note": "This is one small glass. Its step scatters from glass to glass by 0.6 to 1.2 V, depending on the layer, so only the mean of many is a prediction. A state's shares are as the DFT code divides it among the atoms, and another division would give other shares.", "zero_of_the_shifts": "The blank only adds HfO₂ to HfO₂, which should shift nothing, yet its vacuum step lies 0.26 ± 0.05 V from that of the stack with no layer, for an unknown cause. So the zero of these shifts is unsure by about that much, and those from the blank were mostly more negative than the measured ones. This layer's mean shift is negative from the blank and positive from the stack with no layer, so the calculation doesn't show which way it moves a threshold.", "threshold_shift_of_all_cells_V": {"mean": -0.036, "standard_error": 0.083, "cells": 109, "mean_from_the_stack_with_no_layer": 0.243}, "r2SCAN": {"vacuum_step_hafnia_less_silica_eV": -0.731, "slab_gap_eV": 2.495, "highest_filled_state_shares": {"O": 0.95, "Si": 0.0, "Hf": 0.05, "Sn": 0.0, "C": 0.0}, "lowest_empty_state_shares": {"O": 0.57, "Si": 0.03, "Hf": 0.02, "Sn": 0.38, "C": 0.0}, "threshold_shift_V": -0.909, "largest_force_left_eV_per_angstrom": 0.232, "dopants": {"C": {"effective_coordination_number": 2.35, "oxygen_bond_angstrom": 1.214, "share_of_its_oxygens_on_Si": 0.4, "share_of_its_oxygens_on_Hf": 0.2}, "Sn": {"effective_coordination_number": 4.54, "oxygen_bond_angstrom": 2.004, "share_of_its_oxygens_on_Si": 0.35, "share_of_its_oxygens_on_Hf": 0.48}}, "Si_O_Si_bridges": 41, "oxygens_on_one_Si": 14, "O_O_bonds": 0}, "HSE06_on_that_structure": {"vacuum_step_hafnia_less_silica_eV": -0.782, "slab_gap_eV": 3.549}, "structure_from_the_learned_potentials": {"cell_angstrom": [10.5, 10.5, 30.0], "elements": "O O Si O Si O Si O O O O Si O Si O O Si O O O O O O Si O O O O Si O O O Si Si Si O O Si O O Si O Si O O Si Si O O Si O Si Si O Si Si O O O O O O O O O O O Si O O Si Si O O Hf Hf O O O Hf Hf O O O O Hf Hf O Hf O Hf Hf O O O O O O O Hf Hf O O O O O O O O O Hf Hf O O O Hf Hf O O Hf O Hf O O O O Hf O Hf Hf O Hf Hf O O O O O Hf O Hf O O O O Sn Sn C O O C O O Sn O O O O O O O O O O Sn Sn Sn O", "tags": "000011001110110101010000001100001000010110110011101011110100011001001010111221221112122122212111212211112111122112121222212221112221122212121221111111111111111111111111", "positions_angstrom": [[2.664, 7.051, 7.677], [5.564, 3.476, 8.148], [6.219, 0.589, 7.178], [2.446, 10.055, 9.088], [2.355, 4.401, 13.67], [5.96, 0.224, 10.528], [6.163, 3.412, 6.648], [1.375, 8.033, 5.644], [10.123, 10.218, 12.614], [6.788, 6.666, 10.277], [0.709, 8.447, 10.419], [8.824, 4.387, 7.466], [5.449, 8.359, 11.819], [4.845, 3.989, 12.089], [7.292, 1.156, 8.29], [9.444, 4.549, 11.538], [5.41, 6.345, 6.154], [4.112, 6.999, 10.075], [6.736, 7.254, 5.845], [0.414, 0.412, 10.149], [0.376, 8.959, 7.895], [8.032, 5.595, 8.146], [9.531, 3.603, 8.706], [0.558, 3.048, 8.728], [3.46, 4.846, 8.726], [6.916, 9.828, 6.444], [5.271, 5.576, 12.036], [7.311, 2.618, 10.52], [0.179, 8.973, 6.297], [4.008, 6.889, 5.46], [3.392, 2.081, 8.748], [5.607, 4.732, 5.83], [0.18, 3.511, 11.624], [7.649, 8.38, 6.636], [3.836, 6.4, 8.604], [9.908, 4.815, 6.325], [5.872, 1.86, 6.181], [9.835, 0.579, 11.319], [5.21, 6.528, 7.753], [9.294, 7.586, 12.365], [9.252, 4.664, 17.351], [7.77, 8.082, 8.246], [5.402, 6.934, 11.071], [0.957, 6.244, 11.653], [9.162, 8.438, 5.998], [3.307, 0.58, 8.126], [7.977, 6.799, 9.188], [8.83, 9.978, 15.239], [5.09, 2.931, 16.041], [0.934, 4.253, 6.22], [1.103, 3.708, 12.927], [4.21, 3.451, 9.012], [7.22, 1.1, 9.942], [7.141, 10.089, 12.873], [0.928, 9.591, 9.322], [5.787, 9.968, 11.984], [0.987, 2.714, 5.598], [4.505, 3.474, 10.618], [1.383, 4.032, 7.749], [1.86, 5.415, 5.586], [4.829, 0.07, 7.874], [1.039, 3.223, 10.274], [8.472, 0.258, 10.528], [2.594, 0.757, 6.671], [7.766, 3.491, 6.666], [3.699, 3.566, 13.198], [0.278, 0.039, 5.79], [2.464, 6.873, 6.057], [6.003, 3.067, 12.817], [0.528, 1.597, 7.98], [10.292, 7.332, 11.125], [1.073, 1.298, 6.45], [2.671, 5.873, 12.999], [5.723, 0.303, 15.692], [8.205, 5.072, 20.482], [2.428, 8.641, 24.119], [0.958, 8.644, 22.726], [10.272, 10.436, 20.918], [8.929, 8.652, 22.518], [2.43, 1.639, 24.119], [2.227, 4.885, 17.206], [4.707, 10.36, 20.874], [1.859, 4.82, 19.477], [1.283, 10.392, 24.54], [7.911, 3.74, 17.234], [2.429, 5.137, 24.117], [10.346, 3.39, 23.004], [7.53, 3.199, 20.322], [7.683, 5.143, 24.103], [3.727, 6.89, 24.489], [5.092, 6.892, 23.013], [0.747, 3.171, 19.26], [3.726, 10.39, 24.494], [7.389, 8.494, 17.597], [3.202, 1.23, 15.191], [7.338, 7.846, 14.581], [8.929, 1.642, 22.521], [10.052, 3.408, 20.873], [0.961, 5.14, 22.72], [5.09, 10.391, 23.016], [1.02, 7.093, 19.467], [3.098, 0.34, 18.561], [9.338, 5.265, 18.88], [6.31, 5.165, 19.313], [3.675, 8.645, 22.533], [6.221, 5.855, 16.67], [7.628, 7.174, 20.036], [4.508, 3.415, 20.874], [9.197, 5.852, 16.245], [6.204, 8.642, 22.72], [5.093, 3.39, 23.013], [4.864, 1.584, 14.339], [1.863, 1.743, 20.178], [6.207, 1.64, 22.727], [5.06, 2.178, 18.575], [10.348, 6.892, 23.002], [0.97, 0.001, 19.213], [8.98, 6.895, 24.471], [6.536, 10.389, 24.538], [7.682, 8.643, 24.105], [8.932, 5.143, 22.518], [3.688, 1.576, 17.106], [1.282, 3.392, 24.54], [8.978, 10.394, 24.482], [3.679, 1.638, 22.533], [10.218, 8.771, 18.911], [3.898, 8.504, 20.356], [10.088, 6.919, 20.906], [7.684, 1.64, 24.109], [10.344, 10.394, 23.006], [3.727, 3.387, 24.489], [3.898, 1.568, 20.246], [8.833, 8.768, 20.369], [6.207, 5.143, 22.719], [6.537, 3.395, 24.534], [1.285, 6.889, 24.534], [5.046, 6.851, 20.937], [8.977, 3.393, 24.474], [5.919, 3.836, 17.664], [3.678, 5.137, 22.533], [3.938, 5.25, 20.222], [0.96, 1.642, 22.724], [6.538, 6.893, 24.533], [7.72, 10.403, 20.216], [4.088, 4.938, 18.119], [8.696, 1.602, 20.447], [7.087, 9.444, 15.951], [1.827, 6.788, 12.529], [4.669, 8.039, 18.594], [4.7, 0.301, 12.832], [0.857, 9.509, 16.097], [1.488, 6.654, 17.585], [0.215, 3.951, 17.317], [6.327, 7.041, 18.461], [2.663, 6.802, 20.577], [0.898, 10.364, 16.901], [2.29, 4.568, 15.235], [9.749, 2.146, 11.896], [7.885, 4.66, 13.808], [9.403, 6.773, 9.914], [1.987, 8.928, 19.876], [1.857, 7.94, 12.847], [10.002, 1.528, 18.857], [0.88, 8.679, 15.312], [7.558, 5.958, 15.192], [7.871, 3.548, 12.174], [8.746, 9.106, 13.461], [2.341, 2.82, 17.715]]}, "structure_after_r2SCAN": {"cell_angstrom": [10.5, 10.5, 30.0], "elements": "O O Si O Si O Si O O O O Si O Si O O Si O O O O O O Si O O O O Si O O O Si Si Si O O Si O O Si O Si O O Si Si O O Si O Si Si O Si Si O O O O O O O O O O O Si O O Si Si O O Hf Hf O O O Hf Hf O O O O Hf Hf O Hf O Hf Hf O O O O O O O Hf Hf O O O O O O O O O Hf Hf O O O Hf Hf O O Hf O Hf O O O O Hf O Hf Hf O Hf Hf O O O O O Hf O Hf O O O O Sn Sn C O O C O O Sn O O O O O O O O O O Sn Sn Sn O", "tags": "000011001110110101010000001100001000010110110011101011110100011001001010111221221112122122212111212211112111122112121222212221112221122212121221111111111111111111111111", "positions_angstrom": [[2.664, 7.051, 7.677], [5.564, 3.476, 8.148], [6.219, 0.589, 7.178], [2.446, 10.055, 9.088], [2.404, 4.309, 13.562], [5.973, 0.161, 10.476], [6.163, 3.412, 6.648], [1.375, 8.033, 5.644], [10.054, 10.181, 12.674], [6.792, 6.633, 10.258], [0.739, 8.407, 10.417], [8.824, 4.387, 7.466], [5.473, 8.309, 11.816], [4.909, 3.939, 12.055], [7.292, 1.156, 8.29], [9.486, 4.494, 11.464], [5.41, 6.345, 6.154], [4.117, 6.982, 10.076], [6.736, 7.254, 5.845], [0.417, 0.366, 10.191], [0.376, 8.959, 7.895], [8.032, 5.595, 8.146], [9.531, 3.603, 8.706], [0.558, 3.048, 8.728], [3.46, 4.846, 8.726], [6.916, 9.828, 6.444], [5.302, 5.526, 12.008], [7.329, 2.577, 10.472], [0.179, 8.973, 6.297], [4.008, 6.889, 5.46], [3.392, 2.081, 8.748], [5.607, 4.732, 5.83], [0.196, 3.442, 11.594], [7.649, 8.38, 6.636], [3.836, 6.4, 8.604], [9.908, 4.815, 6.325], [5.872, 1.86, 6.181], [9.822, 0.516, 11.351], [5.21, 6.528, 7.753], [9.271, 7.605, 12.349], [9.279, 4.468, 17.011], [7.77, 8.082, 8.246], [5.415, 6.893, 11.065], [0.932, 6.223, 11.654], [9.162, 8.438, 5.998], [3.307, 0.58, 8.126], [7.983, 6.797, 9.186], [8.603, 9.974, 15.273], [5.172, 2.663, 15.993], [0.934, 4.253, 6.22], [1.129, 3.616, 12.883], [4.21, 3.451, 9.012], [7.231, 1.051, 9.93], [7.096, 10.099, 12.849], [0.936, 9.57, 9.333], [5.762, 9.927, 11.94], [0.987, 2.714, 5.598], [4.543, 3.441, 10.593], [1.383, 4.032, 7.749], [1.86, 5.415, 5.586], [4.829, 0.07, 7.874], [1.069, 3.165, 10.258], [8.48, 0.209, 10.518], [2.594, 0.757, 6.671], [7.766, 3.491, 6.666], [3.748, 3.479, 13.118], [0.278, 0.039, 5.79], [2.464, 6.873, 6.057], [6.041, 2.979, 12.766], [0.528, 1.597, 7.98], [10.281, 7.328, 11.134], [1.073, 1.298, 6.45], [2.712, 5.767, 12.868], [5.426, 0.038, 15.663], [8.2, 4.89, 20.127], [2.167, 8.296, 23.825], [0.696, 8.299, 22.432], [10.031, 10.121, 20.599], [8.667, 8.307, 22.224], [2.169, 1.294, 23.825], [2.282, 4.582, 17.071], [4.453, 10.003, 20.599], [1.678, 4.453, 19.263], [1.021, 10.047, 24.246], [7.927, 3.579, 16.86], [2.168, 4.792, 23.823], [10.084, 3.045, 22.71], [7.428, 2.884, 19.563], [7.421, 4.797, 23.809], [3.466, 6.544, 24.195], [4.831, 6.546, 22.719], [0.599, 2.8, 18.905], [3.464, 10.045, 24.2], [7.199, 8.248, 17.569], [3.132, 1.265, 14.965], [7.262, 7.766, 14.563], [8.668, 1.296, 22.227], [9.82, 3.068, 20.532], [0.699, 4.794, 22.426], [4.828, 10.046, 22.722], [0.743, 6.749, 19.171], [2.894, 0.005, 18.277], [9.393, 5.093, 18.54], [6.413, 4.917, 19.051], [3.413, 8.3, 22.239], [6.089, 5.646, 16.518], [7.419, 6.896, 19.863], [4.324, 3.062, 20.608], [9.221, 5.704, 15.966], [5.943, 8.297, 22.426], [4.832, 3.045, 22.719], [4.842, 1.538, 14.22], [1.63, 1.369, 19.895], [5.945, 1.294, 22.433], [4.988, 1.729, 18.427], [10.086, 6.546, 22.708], [0.783, -0.344, 18.888], [8.718, 6.549, 24.177], [6.275, 10.044, 24.244], [7.42, 8.297, 23.811], [8.671, 4.798, 22.224], [3.686, 1.223, 16.899], [1.021, 3.046, 24.246], [8.716, 10.049, 24.188], [3.417, 1.293, 22.239], [9.978, 8.415, 18.614], [3.612, 8.173, 20.075], [9.802, 6.491, 20.62], [7.422, 1.295, 23.815], [10.083, 10.049, 22.712], [3.465, 3.042, 24.195], [3.676, 1.22, 19.992], [8.568, 8.516, 20.043], [5.945, 4.797, 22.425], [6.276, 3.05, 24.24], [1.023, 6.543, 24.24], [4.772, 6.492, 20.598], [8.716, 3.048, 24.18], [6.049, 3.392, 17.739], [3.417, 4.792, 22.239], [3.563, 4.896, 20.089], [0.699, 1.297, 22.43], [6.277, 6.548, 24.239], [7.491, 10.158, 19.881], [4.086, 4.613, 18.073], [8.536, 1.313, 20.093], [6.905, 9.299, 15.977], [1.857, 6.721, 12.489], [4.429, 7.801, 18.309], [4.631, 0.248, 12.717], [0.503, 8.949, 15.818], [1.47, 6.332, 17.384], [0.202, 3.672, 16.993], [6.051, 6.747, 18.299], [2.336, 6.5, 20.375], [0.838, 9.779, 16.573], [2.38, 4.461, 15.117], [9.747, 2.095, 11.896], [7.815, 4.749, 13.595], [9.406, 6.77, 9.91], [1.725, 8.59, 19.59], [1.94, 7.858, 12.849], [9.857, 1.18, 18.477], [0.234, 8.135, 15.048], [7.461, 5.845, 15.134], [7.908, 3.504, 12.105], [8.648, 9.068, 13.498], [2.335, 2.52, 17.566]]}, "run_times": ["melt and quench of 2 cells with the learned potential PET-MAD, 64 runs (168 atoms): 2,251 to 5,944 s each on 4 vCPUs (AMD EPYC, Intel Xeon).", "r²SCAN relaxation, 119 runs (168 atoms): 182 to 920 s each on 16 vCPUs (AMD EPYC, Intel Xeon).", "HSE06 single point, 4 runs (168 atoms): 528 to 928 s each on 16 vCPUs (AMD EPYC, Intel Xeon)."]}